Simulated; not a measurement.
{"formula": "PtSeS", "space_group": "P3m1", "property": "core-level shift in X-ray photoemission", "of": {"line": "S 2p", "reference": "2H-TaS₂, in space group 194"}, "method": {"name": "r²SCAN without spin–orbit coupling, with a core electron taken out of one atom in a supercell of 54 atoms, and the valence electrons relaxed (ΔSCF). Our own script subtracts the reference crystal's result", "program": "VASP 6.6.1, with our DFT code and pydefect 0.10.1 for a charged supercell's images", "known_error": "In our tests on 31 lines of mostly covalent crystals with a gap and no oxygen or halogen, it missed the measured shifts by 0.3 eV on average, usually too high, and by about 0.9 in diamond, AlN and ZnS, while in ionic oxides most shifts were about 1 eV too high."}, "notes": ["The hole leaves the supercell charged. The screening part includes a correction of +0.11 eV for its periodic images, with the electrons' permittivity of 13.7 to 21.4 that our DFT code gives in r²SCAN.", "Counted from the valence band's top, as the known error's measurements of such crystals are too, a shift tells as much of that top as of the atom's charge. Counted from the Fermi level, as most spectra are, the line would lie higher by up to that top's real distance from the conduction band. The top is r²SCAN's, whose error differs between kinds of state, so a small shift between two crystals with unlike tops may be the functional's.", "A positive shift is a higher binding energy than the reference's. The initial-state part is from the level's depth in the ground state, and the screening part is positive where the hole is screened less well than in the reference. Satellites, vibrations and surfaces are left out.", "The level's depth is from the crystal's own cell, and the screening part from two runs of the supercell with the same settings, with the hole and without. There the hole's atom is a species of its own, and the others may have softer PAW files.", "The reference was calculated at its measured structure."], "caution": "The crystal's structure or ground state is in some doubt; see the notes after the results.", "values": {"binding_energy_from_the_valence_band_top_eV": 161.83, "binding_energy_shift_eV": 1.02, "initial_state_part_eV": 1.27, "screening_part_eV": -0.25, "counted_from": "the valence band's top", "reference_counted_from": "the Fermi level"}, "structure": {"cell": {"a": 3.641, "c": 5.179}, "sites": [["Pt", "1a", 0, 0, 0], ["Se", "1b", "1/3", "2/3", 0.256], ["S", "1c", "2/3", "1/3", 0.7678]], "relaxed_in": "r²SCAN+rVV10", "starting_structure": "a calculated one from the Materials Project"}, "ground_state": {"method": "r²SCAN+rVV10", "program": "our DFT code", "energy_above_hull_meV_per_atom": 11, "magnetic_order": "none"}, "notes_on_the_results": {"notes": ["The remaining notes are on the crystal's structure and ground state.", "In r²SCAN+rVV10, a gap as narrow as this crystal's is often half the real one, or less."]}, "run_times": {"this_property": ["Our DFT code, r²SCAN DFPT permittivity and Born charges with their ground state (3 atoms, 700 k-points, further k-points of its own for the field's response): 45 s on 4 vCPUs (AMD EPYC).", "pydefect, image-charge correction: 2 s on 4 vCPUs (AMD EPYC).", "Its runs, timed or not, include those on its reference."]}}